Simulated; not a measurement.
{"formula": "Hf7Co2Bi2", "space_group": "Imm2", "property": "relaxed structure and formation energy", "method": {"name": "r²SCAN", "program": "dft", "known_error": "On alloys and other crystals with few anions or none in our tests, it missed measured formation enthalpies by 0.05 eV per atom and volumes by 1.5% on average. Its competing phases and elements may have used any of our builds. Put on one zero, their energies agreed within 0.13 meV per atom in nine of ten, but about one magnetic run in fifty ended in another state."}, "notes": ["A learned potential took the relaxation's first steps, and DFT finished it. No distortion of lower symmetry was looked for, except any that an order of spins or orbitals brings, so the crystal may be unstable against one.", "The values with spin–orbit coupling rest on a further run, with no atom moved. All the others leave it out.", "The hull is built from a list of measured and predicted phases of these elements, in the same method. Most of those were relaxed by a learned potential and then loosely by DFT, which in a few left the potential's cell as it was.", "In our tests the cohesive energies of 22 transition metals missed by 0.4 eV per atom on average, and a compound carries its elements' errors in proportion.", "Without spin–orbit coupling, which lowers free atoms of Tl, Pb, Bi and Po, the cohesive energy is too high.", "The states at the Fermi level are averaged over about 0.1 eV.", "A label such as Hf1 counts that element's sites, in the structure's order.", "Our list of phases has no other structure of this formula, so none was compared.", "r²SCAN puts the magnetic metals Cr, Fe and Co too low in energy beside many of their compounds, so one that has been made can seem unstable, most of all where that element is among its competing phases. In our tests, the formation energies of CoSb, Co₂P, Zr₂Co, HfCo₂, FeGe, FeSi and Cr₃Si lay about 0.1 to 0.2 eV per atom above measured ones, but those of Pt's alloys with Cr or Fe (CrPt₃, FePt, FePt₃ and Fe₃Pt) lay about as far below."], "values": {"formation_energy_eV_per_atom": -0.225, "energy_above_hull_meV_per_atom": 71, "cohesive_energy_eV_per_atom": 5.55, "band_gap_eV": 0.0, "states_at_fermi_level_per_eV_per_atom": 0.74, "unenhanced_sommerfeld_coefficient_mJ_per_K2_per_mol_of_atoms": 1.75, "density_g_per_cm3": 12.87, "volume_Å3_per_atom": 20.94, "magnetic_order": "none", "formation_energy_with_spin_orbit_eV_per_atom": -0.22, "band_gap_with_spin_orbit_eV": 0.0, "states_at_fermi_level_with_spin_orbit_per_eV_per_atom": 0.73, "dimensions_of_bonding": 3, "is_polar": true, "nearest_neighbours_Å": {"Hf–Co": 2.5, "Hf–Bi": 2.97}, "neighbours": {"Hf1": "3 Bi (1 at 3.00 and 2 at 3.08 Å), 10 Hf (4 at 3.41, 2 at 3.47 and 4 at 3.53 Å) and 2 Co at 3.47 Å", "Hf2": "2 Co at 2.50 Å (88° apart), 3 Bi (1 at 3.00 and 2 at 3.07 Å) and 8 Hf at 3.16 to 3.56 Å", "Hf3": "3 Co (2 at 2.54 and 1 at 3.09 Å, the nearest two 86° apart), 1 Bi at 2.97 Å and 10 Hf at 3.16 to 3.47 Å", "Hf4": "2 Co at 2.57 Å (85° apart), 2 Bi at 3.07 Å and 10 Hf at 3.21 to 3.56 Å [1 more Co at 3.37 Å]", "Co": "9 Hf (6 at 2.50 to 2.57 and 3 at 3.09 to 3.47 Å) and 2 Co at 3.47 Å", "Bi1": "7 Hf (3 at 3.00 and 4 at 3.07 Å) and 2 Bi at 3.47 Å", "Bi2": "8 Hf (2 at 2.97, 4 at 3.07 and 2 at 3.08 Å) and 2 Bi at 3.47 Å"}, "lowest_mixture_of_other_formulas": [{"formula": "Hf6CoBi2", "space_group": "P-62m", "share_of_atoms": 0.818, "formation_energy_eV_per_atom": -0.271, "structure_is_from": "the Materials Project"}, {"formula": "HfCo", "space_group": "Pm-3m", "share_of_atoms": 0.182, "formation_energy_eV_per_atom": -0.412, "structure_is_from": "the Materials Project"}], "energy_above_that_mixture_meV_per_atom": 71}, "structure": {"cell": {"a": 3.47, "b": 14.738, "c": 9.009}, "sites": [["Hf", "2a", 0, 0, 0], ["Hf", "4d", 0, 0.1448, 0.4327], ["Hf", "4d", 0, 0.3193, 0.6358], ["Hf", "4d", 0, 0.3421, 0.277], ["Co", "4d", 0, 0.233, 0.948], ["Bi", "2a", 0, 0, 0.6675], ["Bi", "2b", 0, 0.5, 0.7825]], "relaxed_in": "r²SCAN", "before_relaxation": {"source": "a calculated one from the Alexandria database", "space_group": "Imm2", "cell": {"a": 3.442, "b": 14.951, "c": 9.072}, "sites": [["Hf", "2a", 0, 0, 0], ["Hf", "4d", 0, 0.1477, 0.4407], ["Hf", "4d", 0, 0.3207, 0.6411], ["Hf", "4d", 0, 0.3404, 0.2762], ["Co", "4d", 0, 0.2306, 0.9521], ["Bi", "2a", 0, 0, 0.6693], ["Bi", "2b", 0, 0.5, 0.7892]]}}, "notes_on_the_results": {"notes": ["The formation energy is relative to hcp Hf, ferromagnetic fcc Co (lower in r²SCAN than its usual form) and rhombohedral Bi.", "No lower state came from starting with parallel or opposed spins."]}, "run_times": {"relaxation_and_ground_state": ["The learned potential PET-OMat, first guess at the structure, which DFT may not use (11 atoms): 6 s on 4 vCPUs (AMD EPYC).", "r²SCAN single point, 6 runs (11 atoms): from 40 s (144 k-points, light settings) to 1.7 min (144 k-points, spin-polarised, light settings) on 4 vCPUs (Intel Xeon), summing to 7.1 min.", "r²SCAN single point, 6 runs: from 17 s (11 atoms, 432 k-points) to 73 s (22 atoms, 80 k-points, spin-polarised, light settings) on 16 vCPUs, summing to 4.6 min.", "r²SCAN relaxation, 2 runs (11 atoms, 6 steps): 36 s (432 k-points) and 40 s (192 k-points) on 16 vCPUs.", "r²SCAN single point with band energies (11 atoms, 216 k-points, bands at 205 k-points): 54 s on 16 vCPUs (Intel Xeon).", "r²SCAN single point with density of states (11 atoms, 108 k-points, 864-point k-mesh for the density of states): 40 s on 16 vCPUs (Intel Xeon).", "r²SCAN+SOC single point with density of states (11 atoms, 108 k-points, 864-point k-mesh for the density of states): 3.6 min on 16 vCPUs (Intel Xeon).", "Together these used 3.4 vCPU-hours."]}}